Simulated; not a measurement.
{"formula": "SiC", "space_group": "F-43m", "property": "point defect", "of": {"defect": "Ru on Si's site"}, "method": {"name": "r²SCAN supercell at one k-point, searched from several starting structures in PBEsol, corrected for its size, and set against HSE06's band edges, with the energies of the states that are stable or nearly so from a larger supercell of 144 atoms", "program": "VASP 6.6.1, with our DFT code for the band edges and the permittivity, and pydefect 0.10.1 for the correction", "known_error": "Twenty-nine levels of Ti to Cu, nearly all in tetrahedral semiconductors, were 0.2 eV from measured ones on average, but both in gaps of over 3.5 eV were 0.8 too high; formation energies were 0.5 eV off for Schottky and Frenkel pairs, nearly all in halides, and a like calculation of neutral oxygen vacancies was 0.8 eV off; those tests had no larger supercell and no 4d or 5d guest."}, "notes": ["Where Ru has a partly filled d or f shell, its levels are less sure, since r²SCAN misplaces such a shell.", "The remaining notes are on the crystal's structure and ground state.", "The gap in r²SCAN is typically 20 to 30% too narrow, by our tests."], "caution": "Some of these results are doubtful; see the notes after them.", "structure": {"cell": {"a": 4.356}, "sites": [["Si", "4a", 0, 0, 0], ["C", "4c", 0.25, 0.25, 0.25]], "relaxed_in": "r²SCAN", "starting_structure": "a measured one from the Crystallography Open Database"}, "values": {"host_band_gap_eV": 2.23, "stable_charges": [2, 1, 0], "transition_levels": [{"charges": "+2/+1", "above_valence_band_eV": 0.37, "below_conduction_band_eV": 1.86}, {"charges": "+1/0", "above_valence_band_eV": 1.04, "below_conduction_band_eV": 1.19}], "formation_energy_with_fermi_level_at_valence_band_top_eV": {"+2": 2.78, "+1": 3.15, "0": 4.19, "-1": 6.96}, "formation_energy_with_fermi_level_in_mid_gap_eV": 4.19, "growth_for_these_energies": {"favours_the_defect": "most", "chemical_potentials_from_elements_at_0_K_eV": {"Ru": -0.72, "Si": -0.6}, "in_equilibrium_with": ["elemental C", "solid RuSi from the Materials Project"]}, "unpaired_electrons": {"+2": 2, "+1": 1, "0": 0}, "capture_of_a_carrier": {"charge_before": 1, "captures": "electron", "zero_phonon_line_eV": 1.19, "relaxation_energy_eV": 0.24, "mean_phonon_energy_meV": 86, "huang_rhys_factor": 2.8, "classical_barrier_to_nonradiative_capture_eV": 0.96, "emission_peak_if_radiative_eV": 0.96, "emission_width_at_300_K_eV": 0.35}}, "ground_state": {"method": "r²SCAN", "program": "our DFT code", "energy_above_hull_meV_per_atom": 0, "magnetic_order": "none"}, "notes_on_the_results": {"notes": ["Charges from +2 to −4 were calculated, in a supercell of 72 atoms whose images lie 9.7 Å apart. There, at one mean-value k-point, away from Γ, VASP relaxed 23 defect structures with PBEsol, and then, with r²SCAN, the best at each charge that the defect held. A relaxation stops, often at its first step in the second functional, once it is predicted to gain under 4 meV more in the first or 8 meV in the second, and that gain is counted. One that runs out of steps may have up to 50 meV left. The size correction (after Kumagai and Oba) uses a static permittivity of 9.8.", "Aligned by the mean electrostatic potential, HSE06's valence-band top lies 0.50 eV below r²SCAN's, and its conduction-band bottom 0.01 eV above r²SCAN's, whose gap is 1.72 eV with the supercell's settings. Unless it is said below, a deep level stays put while those edges move, so its depth changes by that edge's shift.", "With r²SCAN, VASP also relaxed the states that are stable or nearly so in a larger supercell, of 144 atoms whose images lie 12.7 Å apart, and corrected them likewise. That changed their energies by −0.13 eV at +2, −0.02 eV at +1 and +0.02 eV at 0. The results include those changes, while the structures, the relaxation that follows a capture and any other state's energy are the first cell's. Counting from the valence-band top, the first cell alone gave (+2/+1) at 0.26 eV; (+1/0) at 0.99 eV. A still larger cell might move (+2/+1) by up to as much again, either way.", "At a charge of 0, it has 4 C at 2.00 Å, where Si had 4 C at 1.89 Å. At a charge of +1, with one unpaired electron and 79% of the atoms' spin on one Ru, it has 4 C at 1.98 Å, where Si had 4 C at 1.89 Å. At a charge of +2, with two unpaired electrons and 72% of the atoms' spin on one Ru, it has 4 C at 1.95 Å, where Si had 4 C at 1.89 Å.", "At a charge of +1 the defect can capture an electron from the conduction-band bottom, which frees 1.19 eV. The atoms then move, by 0.5 amu^½ Å in mass-weighted distance, and give 0.24 eV to phonons, so the emission peaks at 0.96 eV. Of that relaxation, 0.11 eV is the correction for the cell's size, mostly for the ions' polarisation beyond it. The motion and its forces are only those within the cell. By the forces that set off that motion, the phonons' mean energy is 86 meV, and so the Huang–Rhys factor is 2.8. That makes the band 0.34 eV wide at half its height in the cold, and 0.35 eV at 300 K. The two states' parabolas cross 0.96 eV up, which is the classical barrier to capture without light. Any error in HSE06's gap passes into these energies. Stiff modes rule the phonons' mean energy, so the Huang–Rhys factor is a lower bound. This isn't the light of a transition within Ru's own d or f shells, which wasn't calculated. In our tests in GaN, this method's emission peaks were 0.15 to 0.9 eV too low.", "With the Fermi level at the valence-band top, the formation energy is 10.16 eV at a charge of −2, 13.84 eV at −3 and 17.88 eV at −4. By these runs those charges are never stable, and in a larger cell the defect may not keep them.", "The level (+2/+1) lies inside r²SCAN's own valence band, and would leave the gap if it moved with that edge to HSE06's. Each charge's spin was chosen at a k-point that splits degenerate levels, and in PBEsol unless another came close there, so a higher one may be the true one. Only the nearest neighbours are listed, so longer bonds may be left out.", "The functionals r²SCAN and HSE06 agree that this defect can turn positive (a donor level), and that it is stable at a charge of +2, +1 and 0. A level counts here however deep it is, and needn't dope the crystal. Of the levels that can be compared, (+2/+1) differs most: r²SCAN and HSE06 put it 17% and 1% of the way up their gaps, and differ by 16% of the gap. These results aren't independent: the hybrid starts from r²SCAN's structures and spins and tries no other charge, and r²SCAN takes HSE06's band edges. The defect wasn't calculated in DD-RSH-CAM.", "Across a series of dopants on Si's site in this crystal, r²SCAN, HSE06 and DD-RSH-CAM mostly agree on the trend of the levels that all three give as values. Among 16 dopants, 63 pairs of those levels have the same charges and lie at least 5% of the gap apart in some functional, and all three put 58 of these pairs in the same order. That leaves out any level that one of them doesn't settle, on which they may agree less. On whether a dopant can turn positive, negative, both or neither anywhere in the gap, they agree for 14 of the 20 whose stable charges all three give."]}, "run_times": {"this_property": ["Our DFT code, r²SCAN single point (2 atoms, 432 k-points): 3 s on 4 vCPUs (AMD EPYC).", "Our DFT code, HSE06 single point with band energies (2 atoms, 432 k-points, bands at 1 k-point): 4 s on 16 vCPUs (AMD EPYC).", "Our DFT code, r²SCAN single point with band energies (2 atoms, 10×10×10 k-mesh, bands at 4 k-points): 3 s on 4 vCPUs (AMD EPYC).", "Our DFT code, r²SCAN DFPT Γ-point phonons, permittivity and Born charges with their ground state (2 atoms, 432 k-points, further k-points of its own for the field's response): 5 s on 4 vCPUs (AMD EPYC).", "pydefect, finite-size charge corrections, 32 runs: 2 to 3 s each on 4 vCPUs (AMD EPYC), summing to 79 s.", "Its runs, timed or not, include those on the perfect crystal, and any on an element, but not those behind its hull of competing phases."]}}